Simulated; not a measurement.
{"fragment": "SiBrI2", "formula": "SiBrI2", "face": "tetragonal WSi₂(112)", "about": "Part of a network of reactions for the thermal atomic layer deposition of WSi2 on itself. The slab was cut from the crystal at rev-vdW-DF2's lattice (a = 3.226, c = 7.858 Å), and is 8.4 Å thick, with its lowest 57% of atoms held and Si outermost. In rev-vdW-DF2 it had the lowest surface energy of 19 endings of 9 low-index faces that aren't polar, each in its smallest cell, at chemical potentials midway between those of the film's equilibria with its two neighbouring solids. In rev-vdW-DF2's tests of this slab with Cl, CO and an adatom, a finer k-mesh than the energies' moved an energy of adsorption by up to 0.005 eV (0.3%), a wider cell (where the site was the same) by 0.04 eV (2.4%), and more held layers by 0.09 eV (5.5%), where the percentages are of those energies' mean size. Its outer atoms shift off their symmetric places, in patterns that lie within 0.02 eV a cell of one another. The film is taken to be this form of the crystal, though it may grow in another, or be amorphous.", "method": "Plane-wave PAW DFT. rev-vdW-DF2 made the structures and vibrations, from starts that learned potentials proposed, and r²SCAN+rVV10, optB88-vdW and RPBE are single points on those structures. optB88-vdW is close kin to rev-vdW-DF2, so their agreement shows little, and RPBE has no dispersion, so it binds large fragments too weakly. A star marks what is adsorbed. Each fragment is alone in its cell on a clean face, where a film that grows is crowded and rough. Energies are electronic, with no zero-point energy unless they say so. The slab is W24Si60, with its lowest 48 atoms held, in a cell of 1.24 nm² by 25 Å, with a dipole correction. Its k-mesh is 2×2 shifted for structures and 3×3 for energies, which are extrapolated from a Gaussian smearing of 0.2 eV. Each energy had a search for lower electronic states. rev-vdW-DF2's also tested for a magnet, and the other methods have spin only where it found one. Free molecules and solids were relaxed in rev-vdW-DF2 too, in cells and meshes of their own, and each method has one cutoff for them and the slab. Atoms count as bonded within 1.22 times the sum of their covalent radii plus 0.1 Å, and hollows of different stacking aren't told apart. Wavenumbers are with the slab held still, so by the reduced mass the stretch of a bond to one of its atoms is too low, by up to about half where that atom is much the lighter.", "search": "The learned potential PET-MAD relaxed 112 starts, which were made by docking it at random sites. It then tried 64 changes to the lowest. Another learned potential relaxed 144 more starts. DFT relaxed 4 of the proposed structures.", "known_errors": ["Against 9 binding energies of H, O and small molecules on Ru, Rh and Ir, derived from measurements, the mean absolute error was 0.33 eV (29% of the mean size) in rev-vdW-DF2, 0.49 (43%) in r²SCAN+rVV10, 0.33 (29%) in optB88-vdW and 0.29 (25%) in RPBE. In rev-vdW-DF2, all of them were too strong. RPBE's error is mostly that of NH₃ and two alkanes, which it binds too weakly or not at all. In rev-vdW-DF2, 7 differences between them of over 0.2 eV (0.61 on average) were 25% off, and 100% had the right sign. So rev-vdW-DF2 missed our pass mark (0.2 eV and 25%, with differences under 50% off and 85% right in sign). Trends between faces are barely tested. No measured case had a halogen, a precursor or a large ligand, or was on Mo or a compound.", "A random 75 early fragments were searched again, about three times as hard and from another seed. In rev-vdW-DF2 that found a state over 0.1 eV lower (3% of a mean formation energy) in 6 of them, by at most 0.8 eV. The larger ones among them had had about 50 to 65 starts on PET-MAD, where later ones have 112."], "first_starts_that_became_something_else_on_PET-MAD": {"SiBrI* + I*": 27, "SiI2* + Br*": 7, "Br* + 2 I* + Si*": 5, "SiI* + Br* + I*": 4, "others": 1}, "formation_energy_eV": {"reaction": "HBr(g) + SiH4(g) + 2 HI(g) → SiBrI2* + 3.5 H2(g)", "rev-vdW-DF2": -3.65, "r²SCAN+rVV10": -3.77, "optB88-vdW": -3.65, "RPBE": -2.22, "range": "1.55 eV, 47% of their mean size (0.12 eV without RPBE)", "signs": "agree"}, "in_rev-vdW-DF2": {"bonded": "Si to 1 Si and 1 W; I to 1 Si (×2)", "bonds_to_the_slab_Å": {"Si2–W(s)": [2.49], "Si2–Si(s)": [2.79], "I3–Si(s)": [2.77], "I4–Si(s)": [2.76]}, "own_bonds_Å": {"Br1–Si2": 2.28, "Si2–I3": 2.69, "Si2–I4": 2.71}, "bader_charge_e": -0.37, "bader_charges_e": {"Br1": -0.62, "Si2": 0.91, "I3": -0.32, "I4": -0.34}, "work_function_eV": {"clean": 4.63, "with_it": 4.49}, "d_band_centre_of_the_bonded_atoms_when_clean_eV": -0.31, "largest_move_of_a_slab_atom_Å": 0.35, "wavenumbers_cm-1": "18 26 39 55 71 81 87 96 118 227 266 390", "poses_and_their_eV_above_it_on_the_structures_mesh": [["Si to 1 Si", -0.01], ["Si to 1 Si and 1 W; I to 1 Si (×2)", 0.0]], "structure_Å": "Br1 0.00 0.00 2.50; Si2 1.66 -1.10 1.38; I3 3.76 -0.11 2.73; I4 1.26 -3.47 2.64; W(s) 1.97 -1.32 -1.08; Si(s) 0.65 -3.27 -0.05; Si(s) 4.09 0.06 -0.01"}, "run_times": ["a search for a fragment's poses with the learned potential PET-MAD (88 atoms): 423 s on 16 vCPUs (AMD EPYC).", "relaxations with a learned potential, and not DFT (88 atoms): 20 s on one shared H100.", "rev-vdW-DF2 relaxation of a slab, 5 runs (84 to 88 atoms): 26 to 453 s each on 16 vCPUs (AMD EPYC, Intel Xeon).", "rev-vdW-DF2 single point on a slab, with a search for lower electronic states, 4 runs (84 to 88 atoms): 16 to 300 s each on 16 vCPUs (AMD EPYC, Intel Xeon).", "r²SCAN+rVV10 single point on a slab, with a search for lower electronic states, 2 runs (84 to 88 atoms): 82 to 128 s each on 16 vCPUs (AMD EPYC).", "optB88-vdW single point on a slab, with a search for lower electronic states, 2 runs (84 to 88 atoms): 29 to 49 s each on 16 vCPUs (AMD EPYC, Intel Xeon).", "RPBE single point on a slab, with a search for lower electronic states, 2 runs (84 to 88 atoms): 19 to 38 s each on 16 vCPUs (AMD EPYC).", "rev-vdW-DF2 force constants of an adsorbate by finite differences in the DFT code (88 atoms): 231 s on 16 vCPUs (AMD EPYC)."]}